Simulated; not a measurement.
{"formula": "MgZnSe2", "space_group": "R3m", "property": "point defect", "of": {"defect": "Li on Zn's site"}, "method": {"name": "DD-RSH-CAM supercell at one k-point, with the atoms held where r²SCAN+rVV10 left them after a search in PBEsol, and corrected for its size", "program": "VASP 6.6.1, with our DFT code for the band gap and the permittivities, and pydefect 0.10.1 for the correction", "known_error": "Four deep acceptors' levels were 0.4 to 1.2 eV deeper than measured."}, "notes": ["Charges from +1 to −1 were calculated, in a supercell of 48 atoms whose images lie 10.8 Å apart. There, at one mean-value k-point, away from Γ, VASP relaxed nine defect structures with PBEsol, and then, with r²SCAN+rVV10, the best at each charge that the defect held. A relaxation stops, often at its first step in the second functional, once it is predicted to gain under 4 meV more in the first or 8 meV in the second, and that gain is counted. One that runs out of steps may have up to 50 meV left. The size correction (after Kumagai and Oba) uses a static permittivity of 7.7 to 8.2 by axis.", "The remaining notes are on the crystal's structure and ground state.", "The gap in r²SCAN+rVV10 is typically 20 to 30% too narrow, by our tests."], "caution": "Some of these results are doubtful; see the notes after them.", "structure": {"cell": {"a": 4.084, "c": 20.106}, "sites": [["Mg", "3a", 0, 0, 0], ["Zn", "3a", 0, 0, 0.5001], ["Se", "3a", 0, 0, 0.1279], ["Se", "3a", 0, 0, 0.6216]], "relaxed_in": "r²SCAN+rVV10", "starting_structure": "a calculated one from the Alexandria database"}, "values": {"stable_charges": null, "transition_levels": null}, "ground_state": {"method": "r²SCAN+rVV10", "program": "our DFT code", "energy_above_hull_meV_per_atom": 32, "magnetic_order": "none"}, "notes_on_the_results": {"notes": ["VASP then ran DD-RSH-CAM on three of the defect's structures and on the perfect cell, with the atoms held. Those are the states that were stable in r²SCAN or might become so, and the hybrid hasn't tested any other charge. The valence-band top is the perfect cell's highest level, moved by r²SCAN's step from its k-point to the true top, and the gap of 3.6 eV is DD-RSH-CAM's by our DFT code. DD-RSH-CAM's share of exact exchange falls from 100% at short range to 19% at long range, which is the inverse of the crystal's electronic permittivity, and is half way between at 0.4 Å.", "Its levels in DD-RSH-CAM aren't settled, since at a charge of 0 a carrier has a wide orbital, which in so small a cell gains up to 0.3 eV too much by exchange with itself.", "Counting from the valence-band top, the study from r²SCAN+rVV10's energies, in HSE06's gap of 2.8 eV, has (0/−1) at 0.58 eV. That puts (0/−1) 2.19 eV below HSE06's conduction-band bottom. That study's energy at a charge of 0 isn't plain r²SCAN's, whose self-interaction tends to spread a carrier. The trapped hole's energy is taken from its orbital, as calculated in the same structure without that carrier.", "These further numbers aren't settled. By DD-RSH-CAM's own states, at +1, 0 and −1, (+1/0) lies 0.44 eV above the valence-band top, and (0/−1) lies 0.54 eV above the valence-band top. The energy of so spread a hole depends on the cell. At its one k-point, the perfect crystal's highest filled level lies 0.10 eV below the valence-band top, and the hole gains up to 0.33 eV by exchange with itself.", "The remaining notes are on the crystal's structure and ground state.", "Another structure of this formula, one from Alexandria in space group Pna2_1, lies 8 meV per atom below the crystal."]}, "run_times": {"this_property": ["Our DFT code, r²SCAN DFPT permittivity and Born charges with their ground state (4 atoms, 196 k-points, further k-points of its own for the field's response): 39 s on 4 vCPUs (AMD EPYC).", "Our DFT code, RPA@r²SCAN dielectric matrix at one q-point with its ground state (4 atoms, 4 k-points, 869 empty bands, 150 eV screening cutoff): 8 s on 4 vCPUs (AMD EPYC).", "Our DFT code, DD-RSH-CAM single point (4 atoms, 108 k-points): 13 s on 16 vCPUs (AMD EPYC).", "Our DFT code, r²SCAN single point, 2 runs (4 atoms): 5 s (108 k-points) and 8 s (500 k-points) on 4 vCPUs (AMD EPYC).", "Our DFT code, r²SCAN single point with band energies, 2 runs (4 atoms, 108 k-points): 4 s (bands at 3 k-points) and 6 s (bands at 68 k-points) on 4 vCPUs (AMD EPYC).", "Our DFT code, HSE06 single point (4 atoms, 108 k-points): 12 s on 16 vCPUs (AMD EPYC).", "Our DFT code, r²SCAN single point with band energies (4 atoms, 196 k-points, bands at 4 k-points): 4 s on 4 vCPUs (AMD EPYC).", "Our DFT code, r²SCAN DFPT Γ-point phonons, permittivity and Born charges with their ground state (4 atoms, 196 k-points, further k-points of its own for the field's response): 30 s on 4 vCPUs (AMD EPYC).", "pydefect, finite-size charge corrections, 18 runs: 2 to 4 s each on 4 vCPUs, summing to 44 s.", "Its runs, timed or not, include those on the perfect crystal, and the semilocal search for the defect's structures."]}}